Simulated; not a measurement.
{"formula": "BaCuScSeS2", "space_group": "Cmcm", "property": "band gap", "method": {"name": "HSE06, without phonons or spin–orbit coupling, but for the values that name the coupling", "program": "dft", "known_error": "In our tests on 80 compounds of Cu or Ag, HSE06 missed the measured gap by 0.35 eV on average, and was usually too narrow."}, "notes": ["Coordinates of k are in the reciprocal axes of the conventional cell."], "structure": {"cell": {"a": 3.945, "b": 13.688, "c": 10.054}, "sites": [["Ba", "4c", 0, 0.2446, 0.25], ["Cu", "4c", 0, 0.5342, 0.25], ["Sc", "4a", 0, 0, 0], ["Se", "4c", 0, 0.9292, 0.25], ["S", "8f", 0, 0.3768, 0.5571]], "relaxed_in": "r²SCAN", "starting_structure": "a calculated one from the Open Quantum Materials Database"}, "values": {"band_gap_eV": 1.61, "gap_type": "indirect", "valence_top_at": "Γ", "conduction_bottom_at": "zone-boundary point k = (0, 1, 0)", "least_direct_gap_eV": 1.8, "least_direct_gap_at": "zone-boundary point k = (0, 1, 0)", "band_gap_with_spin_orbit_eV": 1.6}, "ground_state": {"method": "r²SCAN", "program": "dft", "energy_above_hull_meV_per_atom": 27, "band_gap_eV": 0.97, "magnetic_order": "none"}, "notes_on_the_results": {"notes": ["The gap with spin–orbit coupling is HSE06's, less the 0.01 eV that the coupling takes from the gap in r²SCAN on this structure."]}, "run_times": {"this_property": ["HSE06 single point with band energies (12 atoms, 81 k-points, bands at 3 k-points): 38 s on 16 vCPUs (AMD EPYC).", "r²SCAN+SOC single point with band energies (12 atoms, 81 k-points, with a search for the band edges over many further k-points): 31 s on 16 vCPUs (Intel Xeon).", "Together these used 18 vCPU-minutes.", "Of these, the runs added for a study of the band edges with spin–orbit coupling (methods run: r²SCAN+SOC) used 8.3 vCPU-minutes.", "A calculation may also rest on runs that weren't added for it."]}}